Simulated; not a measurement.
{"formula": "Sc2AgZn3", "space_group": "Pmm2", "property": "optical response and colour of a metal", "method": {"name": "r²SCAN", "program": "dft", "known_error": "In our tests on 21 metals, its reflectance near 633 nm missed the measured one by 4 percentage points in the median, but by 19 to 28 in copper, TiN and AuAl₂, and in an earlier test by 38 in VN."}, "notes": ["The spectrum is that of independent particles, without local fields or spin–orbit coupling. The free electrons' damping isn't calculated, but taken as 0.1 eV. The transitions between bands are smeared by 0.1 eV, and their lifetimes, which would smooth peaks and dips, are left out.", "A reflectance is a flat surface's at normal incidence, and the colour is that of its mirror reflection in daylight. They and ε are means over polarisations. The film is free-standing and has that mean ε, and the sunlight is AM1.5G. The sphere is far smaller than the wavelength, and a value for a range is a mean over photon energy.", "The lowest plasmon is taken as the first energy at which ε₁ rises through zero with an ε₂ under 2, or under 5 if that zero is sharp. The strongest peak of energy loss can lie far higher. Over 8 eV ε₁ often grazes zero, so the plasmon can be many eV wide, and another zero could have counted. Its energy hasn't been tested against measurement."], "values": {"unscreened_plasma_energy_of_free_electrons_eV": 4.64, "least_unscreened_plasma_energy_over_polarisations_eV": 3.61, "polarisation_of_plasmon_and_onset": "along a", "lowest_plasmon_eV": 12.37, "interband_onset_eV": null, "reflectance_percent": {"450 nm": 46, "550 nm": 50, "633 nm": 62, "650 nm": 64}, "permittivity_at_633_nm": {"ε1": -8.2, "ε2": 11}, "interband_ε2": {"0.5 eV": 72, "0.75 eV": 48, "1 eV": 27, "1.25 eV": 24, "1.5 eV": 18, "2 eV": 10, "3 eV": 7.6, "5 eV": 9.7}, "plasmonic_quality_−ε1/ε2_at_633_nm": 0.74, "colour_CIELAB": {"L*": 77, "a*": 6, "b*": 7, "C*": 9}, "sunlight_absorbed_by_an_opaque_piece_percent": 37, "daylight_through_a_10_nm_film_percent": 40, "width_of_hyperbolic_range_eV": 0.0, "absorption_of_a_small_sphere_in_water_um2_per_um3": {"400 to 700 nm": 26, "700 to 1350 nm": 5.6}, "mean_interband_ε2_from_800_to_2500_nm": 35}, "structure": {"cell": {"a": 3.165, "b": 4.378, "c": 7.653}, "sites": [["Sc", "1a", 0, 0, 0], ["Sc", "1b", 0, 0.5, 0.5036], ["Ag", "1c", 0.5, 0, 0.3365], ["Zn", "1c", 0.5, 0, 0.6752], ["Zn", "1d", 0.5, 0.5, 0.1598], ["Zn", "1d", 0.5, 0.5, 0.8343]], "relaxed_in": "r²SCAN", "starting_structure": "a guess, made by putting other elements into a known structure and scaling its cell"}, "ground_state": {"method": "r²SCAN", "program": "dft", "energy_above_hull_meV_per_atom": 38, "magnetic_order": "none"}, "notes_on_the_results": {"notes": ["The free electrons' plasma energy is 4.64 eV (6.0 along a, 4.0 along b and 3.6 along c). The plasmon is given for light polarised along a, where the crystal conducts best. That polarisation's ε₁ first rises through zero at 3.38 eV, but with an ε₂ of 5.5 that is too damped to count as a plasmon. The lowest zero that is sharp, or has little loss, is the plasmon at 12.37 eV.", "Up to 8 eV, the mean ε₂ of the transitions between bands has a local peak of 12 at 4.8 eV. For light polarised along a, the ε₂ of the transitions between bands is already over 1 at 0.3 eV, the lowest energy that is looked at, so no onset is given. A clear window, in which it stays under 1 just above the plasmon, is looked for only where the plasmon lies under 5 eV.", "At 633 nm, by axis, ε is −13 + 15i along a, −6.7 + 9.0i along b and −5.0 + 9.2i along c. Depending on the polarisation, it reflects 70% along a, 60% along b and 55% along c, a contrast of 15 points.", "Between 0.5 and 5 eV, a small sphere of it in water absorbs with its most prominent peak at 3.20 eV, where its cross-section for each volume is 41 μm² per μm³ and ε is −1.6 + 5.4i for the polarisation that absorbs most. By 5 eV that cross-section has risen further, to 54. The sphere's plasmon needs ε₁ near −3.5 and a small ε₂.", "From 2.35 eV to 3.37 eV, ε₁ is negative for one polarisation and positive for another, and that is the widest of several such stretches. But to count as hyperbolic it has to be larger in size than ε₂ in both, and no such range is 0.05 eV wide. Within that stretch it comes nearest at 3.27 eV, where ε is −1.0 + 5.4i along a, 0.90 + 7.8i along b and 1.3 + 7.3i along c."]}, "run_times": {"this_property": ["r²SCAN single point with independent-particle optics (6 atoms, 560 k-points, 280-point k-mesh for the optics, 83 bands, k·p interpolation between the k-points): 70 s on 4 vCPUs (Intel Xeon)."]}}